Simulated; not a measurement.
{"fragment": "SiH2F", "formula": "SiH2F", "face": "MnP-type RhSi(011)", "about": "Part of a network of reactions for the thermal atomic layer deposition of RhSi on itself. The slab was cut from the crystal at rev-vdW-DF2's lattice (a = 5.570, b = 3.107, c = 6.393 Å), and is 7.0 Å thick, with its lowest 50% of atoms held and Si outermost. In rev-vdW-DF2 it had the lowest surface energy of 38 endings of 9 low-index faces that aren't polar, each in its smallest cell, at chemical potentials midway between those of the film's equilibria with its two neighbouring solids. In rev-vdW-DF2's tests of this slab with Cl, CO and an adatom, a finer k-mesh than the energies' moved an energy of adsorption by up to 0.02 eV (1.2%), and more held layers by 0.05 eV (3.8%), where the percentages are of those energies' mean size. The film is taken to be this form of the crystal, though it may grow in another, or be amorphous.", "method": "Plane-wave PAW DFT. rev-vdW-DF2 made the structures and vibrations, from starts that learned potentials proposed, and r²SCAN+rVV10, optB88-vdW and RPBE are single points on those structures. optB88-vdW is close kin to rev-vdW-DF2, so their agreement shows little, and RPBE has no dispersion, so it binds large fragments too weakly. A star marks what is adsorbed. Each fragment is alone in its cell on a clean face, where a film that grows is crowded and rough. Energies are electronic, with no zero-point energy unless they say so. The slab is Rh48Si48, with its lowest 48 atoms held, in a cell of 1.58 nm² by 22.5 Å, with a dipole correction. Its k-mesh is 2×2 shifted for structures and 2×2 shifted for energies, which are extrapolated from a Gaussian smearing of 0.2 eV. Each energy had a search for lower electronic states. rev-vdW-DF2's also tested for a magnet, and the other methods have spin only where it found one. Free molecules and solids were relaxed in rev-vdW-DF2 too, in cells and meshes of their own, and each method has one cutoff for them and the slab. Atoms count as bonded within 1.22 times the sum of their covalent radii plus 0.1 Å, and hollows of different stacking aren't told apart. Wavenumbers are with the slab held still, so by the reduced mass the stretch of a bond to one of its atoms is too low, by up to about half where that atom is much the lighter.", "search": "The learned potential PET-MAD relaxed 40 starts, which were made by docking it at random sites. It then tried 16 changes to the lowest. Another learned potential relaxed 96 more starts. DFT relaxed 5 of the proposed structures.", "known_errors": ["Against 9 binding energies of H, O and small molecules on Ru, Rh and Ir, derived from measurements, the mean absolute error was 0.33 eV (29% of the mean size) in rev-vdW-DF2, 0.49 (43%) in r²SCAN+rVV10, 0.33 (29%) in optB88-vdW and 0.29 (25%) in RPBE. In rev-vdW-DF2, all of them were too strong. RPBE's error is mostly that of NH₃ and two alkanes, which it binds too weakly or not at all. In rev-vdW-DF2, 7 differences between them of over 0.2 eV (0.61 on average) were 25% off, and 100% had the right sign. So rev-vdW-DF2 missed our pass mark (0.2 eV and 25%, with differences under 50% off and 85% right in sign). Trends between faces are barely tested. No measured case had a halogen, a precursor or a large ligand, or was on Mo or a compound.", "A random 75 early fragments were searched again, about three times as hard and from another seed. In rev-vdW-DF2 that found a state over 0.1 eV lower (3% of a mean formation energy) in 6 of them, by at most 0.8 eV. The larger ones among them had had about 50 to 65 starts on PET-MAD, where later ones have 112."], "first_starts_that_became_something_else_on_PET-MAD": {"SiHF* + H*": 3, "F* + 2 H* + Si*": 2, "SiH2* + F*": 2, "SiF* + 2 H*": 1}, "formation_energy_eV": {"reaction": "HF(g) + SiH4(g) → SiH2F* + 1.5 H2(g)", "rev-vdW-DF2": -2.33, "r²SCAN+rVV10": -2.52, "optB88-vdW": -2.29, "RPBE": -1.65, "range": "0.87 eV, 40% of their mean size (0.23 eV without RPBE)", "signs": "agree"}, "in_rev-vdW-DF2": {"bonded": "Si to 2 Rh; H to 1 Rh", "bonds_to_the_slab_Å": {"Si2–Rh(s)": [2.35, 2.44], "H3–Rh(s)": [1.77]}, "own_bonds_Å": {"F1–Si2": 1.62, "Si2–H3": 1.67, "Si2–H4": 1.5}, "bader_charge_e": 0.22, "bader_charges_e": {"F1": -0.86, "Si2": 2.18, "H3": -0.46, "H4": -0.64}, "work_function_eV": {"clean": 4.84, "with_it": 4.92}, "d_band_centre_of_the_bonded_atoms_when_clean_eV": -2.06, "largest_move_of_a_slab_atom_Å": 0.3, "wavenumbers_cm-1": "52 109 185 238 307 514 647 786 821 1165 1448 2063", "poses_and_their_eV_above_it_on_the_structures_mesh": [["Si to 2 Rh; H to 1 Rh", 0.0], ["Si to 2 Rh; H to 1 Rh", 0.02], ["Si to 2 Rh and 1 Si; H to 1 Rh", 0.35], ["Si to 1 Rh", 0.37]], "structure_Å": "F1 0.00 0.00 2.47; Si2 -0.69 -1.05 1.45; H3 -2.30 -0.60 1.48; H4 -0.85 -2.31 2.24; Rh(s) 0.35 -1.24 -0.65; Rh(s) -2.23 -0.20 -0.24"}, "doubts": ["Some of these results are doubtful; see the notes after them."], "notes_on_the_results": {"doubts": ["In DFT 1 of its 5 starts didn't stay whole, and the lowest of those became SiHF* + H*, so this minimum may be a high and short-lived one, whose energy is no guide to how strongly the face binds it."]}, "run_times": ["a search for a fragment's poses with the learned potential PET-MAD (100 atoms): 240 s on 16 vCPUs (Intel Xeon).", "relaxations with a learned potential, and not DFT (100 atoms): 12 s on one shared H100.", "rev-vdW-DF2 relaxation of a slab, 6 runs (96 to 100 atoms): 34 to 246 s each on 16 vCPUs (AMD EPYC, Intel Xeon).", "rev-vdW-DF2 single point on a slab, with a search for lower electronic states, 3 runs (96 to 100 atoms): 20 to 224 s each on 16 vCPUs (AMD EPYC).", "r²SCAN+rVV10 single point on a slab, with a search for lower electronic states, 2 runs (96 to 100 atoms): 98 to 460 s each on 16 vCPUs (AMD EPYC, Intel Xeon).", "optB88-vdW single point on a slab, with a search for lower electronic states, 2 runs (96 to 100 atoms): 34 to 50 s each on 16 vCPUs (AMD EPYC, Intel Xeon).", "RPBE single point on a slab, with a search for lower electronic states, 2 runs (96 to 100 atoms): 19 to 28 s each on 16 vCPUs (AMD EPYC).", "rev-vdW-DF2 force constants of an adsorbate by finite differences in the DFT code (100 atoms): 1,099 s on 16 vCPUs (Intel Xeon)."]}